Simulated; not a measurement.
{"formula": "SrCaMnO4", "space_group": "I4mm", "property": "effective masses", "method": {"name": "r²SCAN+U without spin–orbit coupling or phonons, as the bare bands' conductivity masses, averaged over each edge's carriers at 300 K", "program": "The DFT code and BoltzTraP2 26.3.1", "known_error": "We have no test on magnets, whose masses depend strongly on the functional and the U."}, "notes": ["A carrier's mass is the harmonic mean over directions.", "The distance to the next band is the least at one k-point, among the states within 0.1 eV of the edge.", "The moments are held in their order, which a real crystal may have lost at 300 K. Another order, even of nearly the same energy, can halve or double a heavy mass.", "Values are capped at 50 mₑ. A heavier mass is only rough, and the interpolation's noise can make it far too light.", "These masses can depend strongly on the U, and with the same U two codes differed by a quarter in one of our tests. Real carriers in such a crystal may hop as small polarons, which are left out.", "The remaining notes are on the crystal's structure and ground state.", "In our tests on oxides, the gap in r²SCAN with a U missed measured ones by 0.5 eV on average, and was about as often too wide as too narrow.", "r²SCAN+U can choose the wrong magnetic order, or give one to a crystal that really has none."], "caution": "Some of these results are doubtful; see the notes after them.", "values": {"electron_mass_mₑ": 0.43, "electron_masses_by_direction_mₑ": {"in the ab plane": 0.29, "along c": "over 50"}, "electron_density_of_states_mass_mₑ": 1.5, "effective_density_of_conduction_states_at_300_K_per_cm3": 4.8e+19, "distance_to_the_next_conduction_band_of_its_spin_eV": 1.02, "hole_mass_mₑ": 1.9, "hole_masses_by_direction_mₑ": {"in the ab plane": 2.8, "along c": 1.1}, "hole_density_of_states_mass_mₑ": 3.6, "effective_density_of_valence_states_at_300_K_per_cm3": 1.7e+20, "distance_to_the_next_valence_band_of_its_spin_eV": 0.05}, "structure": {"cell": {"a": 3.742, "c": 12.171}, "sites": [["Sr", "2a", 0, 0, 0], ["Ca", "2a", 0, 0, 0.289], ["Mn", "2a", 0, 0, 0.648], ["O", "2a", 0, 0, 0.4855], ["O", "2a", 0, 0, 0.8037], ["O", "4b", 0, 0.5, 0.151]], "relaxed_in": "r²SCAN+U (U = 1.7 eV on Mn)", "starting_structure": "a calculated one from the Materials Project"}, "ground_state": {"method": "r²SCAN+U", "program": "dft", "energy_above_hull_meV_per_atom": 18, "magnetic_order": "antiferromagnetic"}, "notes_on_the_results": {"notes": ["Electrons: 0.29 mₑ in the ab plane and 12000 along c, with a harmonic mean of 0.43. Their density-of-states mass, with all bands and valleys, is 1.54 mₑ. At the edge's own wavevector, the next band of its spin lies 1.43 eV higher. Among the states within 0.1 eV of the edge, that vertical distance falls to about 1.02 eV.", "The gap of these bands, 1.30 eV, is well under HSE06's, 2.45, but HSE06 can overstate the gaps of such compounds, so either may be the nearer.", "The magnetic cell is twice as large as the crystal's primitive cell. That folds the bands, so the next band can be the same one, brought from another wavevector."]}, "run_times": {"this_property": ["r²SCAN+U single point with band energies, 7 runs (14 atoms, 216 k-points, spin-polarised): from 16 s (bands at 1 k-point) to 55 s (bands at 320 k-points) on 16 vCPUs (AMD EPYC), summing to 4.6 min.", "BoltzTraP2, band interpolation and Boltzmann transport (14 atoms, 16 bands, 802 irreducible k-points): 35 s on 4 vCPUs (Intel Xeon).", "Together these used 76 vCPU-minutes."]}}